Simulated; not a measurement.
{"formula": "Lu5As2O10Cl", "space_group": "C2/m", "property": "refractive index and optical absorption", "method": {"name": "r²SCAN by independent particles, moved to HSE06's gap, without excitons, local fields, phonons or spin–orbit coupling", "program": "dft", "known_error": "In our tests on 54 crystals with direct gaps over 1.2 eV, it missed the refractive index measured below the gap by 3% on average, while Abbe numbers were about a quarter too high, and absorption near the edge was often only half the measured."}, "notes": ["r²SCAN puts lutetium's filled 4f level too high, so it may form the valence top here or mix into it, where a real crystal's doesn't.", "The remaining notes are on the crystal's structure and ground state.", "The gap in r²SCAN is typically 20 to 30% too narrow, by our tests."], "structure": {"cell": {"a": 11.693, "b": 5.44, "c": 8.525, "beta": 114.33}, "sites": [["Lu", "2a", 0, 0, 0], ["Lu", "4i", 0.2605, 0, 0.8846], ["Lu", "4i", 0.4977, 0, 0.2898], ["As", "4i", 0.2139, 0, 0.3966], ["O", "4i", 0.3689, 0, 0.4147], ["O", "8j", 0.1199, 0.2519, 0.9092], ["O", "8j", 0.1408, 0.24, 0.2399], ["Cl", "2c", 0, 0, 0.5]], "relaxed_in": "r²SCAN", "starting_structure": "a guess, made by putting other elements into another crystal's structure, and relaxing or resizing it with learned potentials"}, "values": {"refractive_index_at_long_wavelengths": 2.04, "electronic_permittivity": 4.17, "refractive_index_at_589_nm": 2.09, "refractive_index_at_589_nm_by_polarisation": {"at 3° from c": 2.03, "along b": 2.11, "nearly perpendicular to the bc plane": 2.12}, "birefringence_at_long_wavelengths": 0.081, "birefringence_at_589_nm": 0.088, "abbe_number": 32, "onset_of_direct_absorption_at_1_per_μm_eV": 4.23, "onset_above_band_gap_eV": 0.14, "onset_of_direct_absorption_at_10_per_μm_eV": 4.34, "direct_absorption_at_589_nm_per_μm": 0, "efficiency_of_an_ideal_solar_cell_0.5_μm_thick_by_direct_absorption_percent": 0.0}, "ground_state": {"method": "r²SCAN", "program": "dft", "energy_above_hull_meV_per_atom": 7, "magnetic_order": "none"}, "notes_on_the_results": {"notes": ["Every transition is moved up by 0.70 eV, which makes the least direct gap 4.22 eV, as in HSE06. The band gap in HSE06 is 4.09 eV, and without phonons nothing is absorbed between the two.", "The transition across r²SCAN's least direct gap, at Γ, is weak: its Kane energy 2|p|²/m is 0.96 eV, as a mean over polarisations. The first transition at that point whose mean Kane energy is 1 eV or more lies 1.77 eV higher.", "Some polarisation reaches 1 per μm at 4.22 eV, and at 4.54 eV all of them do, a spread of 0.32 eV. The first polarisation lies along b and the last at 16° from c, 90° apart.", "Up to 11 eV, the mean ε₂, smoothed by 0.1 eV, has peaks of 1.2 at 4.4 eV, 1.6 at 5.2 eV and 6.1 at 9.3 eV.", "The onsets share the error of HSE06's gap. In our tests on crystals other than halides to which it gave 4 to 6 eV, HSE06 missed 14 measured band gaps by 0.4 eV on average, nearly always too narrow, and 28 edges of absorption by as much, either way."]}, "run_times": {"this_property": ["HSE06 single point with band energies (18 atoms, 30 k-points, bands at 4 k-points): 42 s on 16 vCPUs (Intel Xeon).", "r²SCAN single point with independent-particle optics (18 atoms, 72 k-points, 36-point k-mesh for the optics, 190 bands, k·p interpolation between the k-points): 3.3 min on 4 vCPUs (Intel Xeon).", "r²SCAN single point with independent-particle optics (18 atoms, 72 k-points, 1 k-point for the optics, 57 empty bands): 75 s on 4 vCPUs (Intel Xeon).", "Together these used 30 vCPU-minutes."]}}